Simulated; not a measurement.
{"formula": "Rh2FeSn", "space_group": "I4/mmm", "property": "relaxed structure and ground state", "method": {"name": "AM05", "program": "VASP 6.6.1", "in_general": "The crystal is relaxed with density functional theory in VASP, a plane-wave PAW code, using AM05, a GGA functional, with spin. DFT starts from a learned potential's guess (PET-MAD or PET-OMat) where that lies near the starting structure, and from the starting structure too where the guess goes far. A few collinear magnetic orders are tried wherever a moment survives, and the relaxation keeps the starting symmetry unless such an order lowers it. All this is at 0 K, for perfectly ordered crystals, without zero-point energy, spin–orbit coupling, a Hubbard U or long-range dispersion forces. VASP gives the energies, forces and stresses, and our own optimiser moves the atoms and the cell, with the stress corrected for the finite cutoff."}, "structure": {"cell": {"a": 4.074, "c": 7.002}, "sites": [["Rh", "4d", 0, 0.5, 0.25], ["Fe", "2a", 0, 0, 0], ["Sn", "2b", 0, 0, 0.5]], "relaxed_in": "AM05", "starting_structure": "a calculated one from the Materials Project", "before_relaxation": {"space_group": "I4/mmm", "cell": {"a": 4.131, "c": 7.022}, "sites": [["Rh", "4d", 0, 0.5, 0.25], ["Fe", "2a", 0, 0, 0], ["Sn", "2b", 0, 0, 0.5]]}}, "values": {"volume_Å3_per_atom": 14.53, "density_g_per_cm3": 10.87, "formation_energy_eV_per_atom": -0.278, "band_gap_eV": 0.0, "magnetic_order": "ferromagnetic", "net_spin_moment_μB_per_formula_unit": 3.77, "largest_atomic_spin_moment_μB": 3.06}, "notes_on_the_results": {"notes": ["Relaxed Rh₂FeSn: space group I4/mmm, 4 atoms in the primitive cell, 14.53 Å³ per atom, 10.87 g/cm³", "Neighbours: Rh has 4 Fe at 2.69 Å, 4 Sn at 2.69 Å and 4 Rh at 2.88 Å [cuboctahedron]. Fe has 8 Rh at 2.69 Å and 4 Sn at 2.88 Å [cuboctahedron]. Sn has 8 Rh at 2.69 Å and 4 Fe at 2.88 Å [cuboctahedron].", "Formation energy: −0.278 eV per atom, from fcc Rh (space group Fm-3m), hcp Fe (space group P6_3/mmc, antiferromagnetic in AM05, unlike the real metal; AM05 puts this form 46 meV per atom lower than bcc Fe) and grey Sn (space group Fd-3m).", "Magnetism: ferromagnetic, with a net moment of 3.77 μB per formula unit (μ₀M = 0.757 T). The moments within atomic spheres, whose radii are about 0.4 of each atom's shortest bond and so grow with it, are Rh 0.36, Fe 3.06 μB.", "This is the lowest state found from ten collinear starts. On the structure relaxed from parallel spins, rougher runs with fewer k-points give the states these energies in meV per Fe, by the share of Fe–Fe pairs that are opposed: parallel, 0; half at 4.08 Å, 1/4 at 4.52 Å and none at 6.97 Å, +57; none at 4.08 Å, half at 4.52 Å and all at 6.97 Å, +63; all at 4.08 Å, half at 4.52 Å and all at 6.97 Å, +70. With each relaxed and with the full k-points, the best other state of short period (all at 4.08 Å, half at 4.52 Å and none at 6.97 Å) lies 91 meV per Fe higher. An order that turns over less often, as with two layers up and two down, or unevenly, as with one spin in four, lies closer to parallel spins, at +57 meV per Fe in the rougher runs, but isn't counted as the best other state. At least one more order whose period is longer than the shortest in its direction lies closer too, and isn't counted either. The list leaves out further states, from +81 up.", "Band gap (AM05): none, so it is a metal. The density of states at the Fermi level, averaged over about 0.1 eV, is 0.82 per eV per atom. Its spin polarisation is 61%, in favour of the minority spin."]}, "run_times": {"this_calculation": ["VASP, AM05 single point, 9 runs: from 25 s (4 atoms, 75 k-points, spin-polarised, light settings) to 8.0 min (8 atoms, 392 k-points, spin-polarised) on 16 vCPUs, summing to 19 min.", "VASP, AM05 single point, 4 runs (16 atoms, spin-polarised, light settings): from 3.6 min (128 k-points) to 4.8 min (108 k-points) on 32 vCPUs, summing to 17 min.", "The learned potential PET-OMat, finite-difference Hessian to precondition DFT's relaxation, 4 runs: from 8 s (8 atoms) to 11 s (4 atoms) on 4 vCPUs (AMD EPYC), summing to 38 s.", "VASP, AM05 relaxation, 4 runs (spin-polarised): from 2.7 min (4 atoms, 7×7×7 k-mesh, 4 steps) to 12 min (8 atoms, 392 k-points, 3 steps) on 16 vCPUs, summing to 26 min.", "VASP, AM05 single point with band energies (4 atoms, 2,025 k-points, bands at 196 k-points, spin-polarised): 2.9 min on 16 vCPUs (AMD EPYC).", "Together these used 22 vCPU-hours."]}}